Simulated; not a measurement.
{"formula": "Ra2AmMoO6", "space_group": "Fmmm", "property": "relaxed structure and formation energy", "method": {"name": "r²SCAN+U (U = 2.7 eV on Mo)", "program": "dft", "known_error": "On oxides and halides with a U in our tests, it missed measured formation enthalpies by 0.03 eV per atom and volumes by 1% on average."}, "notes": ["DFT took every step of the relaxation. No distortion of lower symmetry was looked for, except any that an order of spins or orbitals brings, so the crystal may be unstable against one.", "The values with spin–orbit coupling rest on a further run, with no atom moved and the spins started along c. All the others leave it out. With Pa to Cm we haven't tested the coupling's effect on the formation energy against measurement, and it can differ much between functionals and between programs.", "The hull is built from a list of measured and predicted phases of these elements, in the same method. Most of those were relaxed by a learned potential and then loosely by DFT, which in a few left the potential's cell as it was.", "The energies of the metals with a U, and of O₂, F₂ and Cl₂, each have a shift that is fitted to measured formation enthalpies.", "The density takes Am's mass number as 243.", "A label such as O1 counts that element's sites, in the structure's order.", "Nearly all the compounds of Am and Ra from which the hull is built are copies of like elements' compounds, so a missing competing phase is likelier than usual.", "A partly filled 5f shell has several states in r²SCAN, and a calculation can end in one that is up to 0.1 eV per atom above the lowest, with another gap and another ranking of the magnetic orders. An order of the 5f electrons can distort a crystal far more here than it really does: in our tests it strained a cubic one by 3.5%. In our tests against measurement, r²SCAN bound trivalent americium too weakly, by about 0.8 eV for each Am atom, and tetravalent by 0.4. So it can make americium divalent where it really isn't.", "The moments on americium are the spins alone, without the orbital moment. In trivalent americium, the usual kind, the orbital moment cancels the spin, so americium may really have no moment.", "Radium and americium have no stable isotopes, so this crystal is radioactive.", "r²SCAN+U can choose the wrong magnetic order, or give one to a crystal that really has none."], "caution": "Some of these results are doubtful; see the notes after them.", "values": {"formation_energy_eV_per_atom": -2.837, "energy_above_hull_meV_per_atom": 0, "band_gap_eV": 0.0, "states_at_fermi_level_per_eV_per_atom": 0.03, "unenhanced_sommerfeld_coefficient_mJ_per_K2_per_mol_of_atoms": 0.06, "density_g_per_cm3": 9.27, "volume_Å3_per_atom": 15.9, "magnetic_order": "antiferromagnetic", "kind_of_order_is_decided_in_this_method": true, "net_moment_μB_per_formula_unit": 0.0, "formation_energy_with_spin_orbit_eV_per_atom": -2.859, "band_gap_with_spin_orbit_eV": 0.0, "states_at_fermi_level_with_spin_orbit_per_eV_per_atom": 0.06, "dimensions_of_bonding": 3, "is_polar": false, "nearest_neighbours_Å": {"Mo–O": 1.93, "Am–O": 2.25, "Ra–O": 3.03}, "neighbours": {"Ra": "12 O (4 at 3.03, 4 at 3.05 and 4 at 3.06 Å) [RaO₁₂ cuboctahedron]", "Am": "6 O (2 at 2.25, 2 at 2.30 and 2 at 2.35 Å) [AmO₆ octahedron]", "Mo": "6 O (2 at 1.93, 2 at 2.03 and 2 at 2.04 Å) [MoO₆ octahedron]", "O1": "1 Mo at 1.93 Å, 1 Am at 2.35 Å and 4 Ra at 3.06 Å", "O2": "1 Mo at 2.03 Å, 1 Am at 2.25 Å and 4 Ra at 3.05 Å", "O3": "1 Mo at 2.04 Å, 1 Am at 2.30 Å and 4 Ra at 3.03 Å"}, "shortest_distances_of_other_pairs_Å": {"Ra–Am": 3.72, "Ra–Mo": 3.72}, "lowest_mixture_of_other_formulas": [{"formula": "Ra3Mo2O7", "space_group": "Ccce", "share_of_atoms": 0.514, "formation_energy_eV_per_atom": -2.591, "structure_is_by_analogy": true}, {"formula": "RaAmO3", "space_group": "R-3c", "share_of_atoms": 0.25, "formation_energy_eV_per_atom": -3.113, "structure_is_by_analogy": true}, {"formula": "Am7O12", "space_group": "R-3", "share_of_atoms": 0.136, "formation_energy_eV_per_atom": -3.3, "structure_is_by_analogy": true}, {"formula": "Ra3Mo2O9", "space_group": "R-3c", "share_of_atoms": 0.1, "formation_energy_eV_per_atom": -2.663, "structure_is_by_analogy": true}], "energy_above_that_mixture_meV_per_atom": -12}, "structure": {"cell": {"a": 8.556, "b": 8.562, "c": 8.68}, "sites": [["Ra", "8f", 0.25, 0.25, 0.25], ["Am", "4a", 0, 0, 0], ["Mo", "4b", 0, 0, 0.5], ["O", "8g", 0.2747, 0, 0], ["O", "8h", 0, 0.2626, 0], ["O", "8i", 0, 0, 0.2654]], "relaxed_in": "r²SCAN+U (U = 2.7 eV on Mo)", "before_relaxation": {"source": "a guess, made by putting other elements into another crystal's structure, with its cell estimated from like compounds, by learned potentials and a fit to DFT's volumes", "space_group": "Fm-3m", "cell": {"a": 8.605}, "sites": [["Ra", "8c", 0.25, 0.25, 0.25], ["Am", "4a", 0, 0, 0], ["Mo", "4b", 0.5, 0.5, 0.5], ["O", "24e", 0.2672, 0, 0]]}}, "notes_on_the_results": {"notes": ["One compound that might be among its lowest competing phases, Am₅Mo₃O₁₆ (structure by analogy, space group Pn-3n, with 96 atoms in its primitive cell), went uncalculated, so the energy above the hull may be too low.", "The states at the Fermi level are averaged over about 0.1 eV. Its bands overlap so little that this average may be what gives it most of them, so they and the Sommerfeld coefficient are only rough.", "The crystal's structure is within 0.1 Å of space group Fm-3m.", "The crystal's relaxation began in space group Fm-3m with 10 atoms in the primitive cell, and didn't keep that symmetry.", "Through its 12 O, Ra shares faces with 6 Ra, 4 Am and 4 Mo, and corners with 12 Ra. Through its 6 O, Am shares faces with 8 Ra, and corners with 6 Mo. Through its 6 O, Mo shares faces with 8 Ra, and corners with 6 Am.", "The formation energy is relative to bcc Ra, distorted double hcp Am (antiferromagnetic in r²SCAN, unlike the real metal), Mo's fitted energy and O₂'s fitted energy.", "Another structure of this formula, one built by analogy with a form of Ba₂NdMoO₆, in space group C2/m, is level with the crystal, and has nearly the same volume.", "The pattern of the opposed spins is in doubt, since the order that was lowest in rougher runs seems to lack a change of structure by which the ground state gained.", "Against the structure on which the magnetic orders were first compared, the lowest one's relaxation strains the crystal by up to 1.4% and shifts atoms by up to 0.07 Å.", "Occupations of the d shells' natural orbitals, out of 1 for each spin, with U = 2.7 eV on Mo: Mo, majority 0.96, 0.50, 0.41, 0.38, 0.35 and minority 0.37, 0.36, 0.27, 0.25, 0.22.", "The electrons with a U may settle in several states, and this is the lowest that a search found in this cell. The orbitals with a U have less symmetry than the starting structure, and the atoms were free to follow.", "Any gap is under 0.05 eV, as the valence and conduction bands touch or nearly do. They are at most 0.01 eV apart. r²SCAN puts the filled 5f levels of americium too high and the empty ones too low, which can close a gap.", "With spin–orbit coupling it has no gap, as the valence and conduction bands touch. Without it there is none, as they touch.", "The crystal comes out as a metal with its U, which suits insulators: a U favours moments, and an order of charges or orbitals that would open a gap can be missed."]}, "run_times": {"relaxation_and_ground_state": ["r²SCAN+U single point, 24 runs (spin-polarised): from 26 s (10 atoms, 4×4×4 k-mesh) to 4.3 min (10 atoms, 75 k-points) on 4 vCPUs, summing to 22 min.", "r²SCAN+U single point, 23 runs (spin-polarised, light settings): from 10 s (10 atoms, 192 k-points) to 2.1 min (20 atoms, 96 k-points) on 16 vCPUs, summing to 15 min.", "r²SCAN+U search for the lowest filling of the orbitals, 4 runs (spin-polarised, light settings): from 34 s (20 atoms, 8 k-points) to 7.2 min (10 atoms, 16 k-points) on 4 vCPUs (Intel Xeon), summing to 17 min.", "r²SCAN+U relaxation, 15 runs (spin-polarised): from 34 s (10 atoms, 6×6×6 k-mesh, 4 steps) to 9.9 min (20 atoms, 108 k-points, 8 steps) on 16 vCPUs, summing to 47 min.", "r²SCAN+U single point with band energies, 4 runs (20 atoms, 108 k-points, spin-polarised): from 37 s (bands at 5 k-points) to 1.7 min (bands at 149 k-points) on 16 vCPUs (Intel Xeon), summing to 3.7 min.", "r²SCAN+U single point with density of states (20 atoms, 75 k-points, 600-point k-mesh for the density of states, spin-polarised): 50 s on 16 vCPUs (Intel Xeon).", "r²SCAN+U+SOC single point with density of states (20 atoms, 75 k-points, 600-point k-mesh for the density of states): 6.5 min on 16 vCPUs (AMD EPYC).", "r²SCAN+U+SOC single point with band energies, 2 runs (20 atoms, 75 k-points): 9.4 min (bands at 13 k-points) and 49 min (with a search for the band edges over many further k-points) on 16 vCPUs (Intel Xeon).", "Together these used 37 vCPU-hours."]}}